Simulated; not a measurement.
{"formula": "BaSr2MnSe4", "space_group": "Cmcm", "property": "band gap and magnetic moments under pressure", "method": {"name": "r²SCAN+rVV10, from cells of slightly less and more volume with the shape and atoms relaxed, at 0 K", "program": "dft", "known_error": "In our tests of r²SCAN on nine mostly stiff crystals without moments, the gap's dE/d ln V was on average 1.0 eV from the measured one and its dE/dP 7 meV per GPa, though a soft crystal's error per GPa can be many times that, and those tests say nothing of a magnet's slopes."}, "notes": ["The remaining notes are on the crystal's structure and ground state.", "Without a U, the gap in r²SCAN+rVV10 of a compound with moments on an open d shell can be several times too narrow.", "r²SCAN+rVV10 can choose the wrong magnetic order, or give one to a crystal that really has none."], "values": {"gap_slope_with_pressure_meV_per_GPa": -51.5, "gap_slope_with_log_volume_eV": 2.21, "least_direct_gap_slope_with_log_volume_eV": 2.59, "log_moment_slope_with_log_volume": 0.09, "hydrostatic_bulk_modulus_GPa": 42.9}, "structure": {"cell": {"a": 4.357, "b": 14.578, "c": 15.095}, "sites": [["Ba", "4c", 0, 0.1129, 0.25], ["Sr", "8f", 0, 0.3686, 0.0522], ["Mn", "4c", 0, 0.8424, 0.25], ["Se", "4a", 0, 0, 0], ["Se", "4c", 0, 0.4371, 0.25], ["Se", "8f", 0, 0.2688, 0.6249]], "relaxed_in": "r²SCAN+rVV10", "starting_structure": "a calculated one from the Alexandria database"}, "ground_state": {"method": "r²SCAN+rVV10", "program": "dft", "energy_above_hull_meV_per_atom": 39, "band_gap_eV": 2.01, "magnetic_order": "antiferromagnetic"}, "notes_on_the_results": {"notes": ["With 2% less and more volume (steps of 0.02 in ln V), and the shape and atoms relaxed, in the same magnetic order, the pressure changes by +0.89 and −0.82 GPa, which is a bulk modulus of 42.9 GPa. Each 1% of volume changes a by 0.28%, b by 0.33% and c by 0.39%.", "The r²SCAN+rVV10 gap changes by −45 meV when squeezed and by +43 meV when stretched, so dE/d ln V is 2.21 eV and dE/dP is −51.5 meV per GPa.", "The least direct gap changes by −53 meV when squeezed and by +50 meV when stretched, so its dE/d ln V is 2.59 eV and its dE/dP is −60.4 meV per GPa.", "The integral of the spin density's size, which is 0.61 μB per atom, changes by −0.17% when squeezed and by +0.17% when stretched, so d ln m/d ln V is 0.09."]}, "run_times": {"this_property": ["r²SCAN+rVV10 relaxation in a fixed cell, 7 runs (32 atoms, 48 k-points, spin-polarised): from 48 s (2 steps) to 2.1 min (4 steps) on 16 vCPUs (AMD EPYC), summing to 9.2 min.", "r²SCAN+rVV10 single point with band energies, 3 runs (32 atoms, 48 k-points, bands at 23 k-points, spin-polarised): 42 to 72 s each on 16 vCPUs (AMD EPYC), summing to 3.1 min.", "Together these used 3.3 vCPU-hours."]}}